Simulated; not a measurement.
{"formula": "CaAl2O4", "space_group": "Pnma", "property": "barrier to an ion's migration", "of": {"ion": "O", "charge": -2, "mechanism": "vacancy", "path": "the easiest"}, "method": {"name": "r²SCAN in a supercell, on paths from nudged elastic bands in the learned potential PET-MAD", "program": "The DFT code, with UPET 0.3.1 and ASE 3.30 for the paths", "known_error": "For doubly charged ions in crystals without moments we have compared only four barriers with measurements, which plain r²SCAN missed by 0.1 to 0.3 eV, three of them too low."}, "notes": ["The barrier is the least energy, above the lowest form of one isolated vacancy, at which the hops that were found join into an endless path. The energy to make the vacancy, its binding to other defects, and zero-point motion are left out.", "The supercell has 84 atoms and repeats every 8.6 Å, with the crystal's lattice held. The vacancy is made by removing O²⁻, against a uniform background charge, so no polaron goes with it.", "The potential's own figures come from structures that the learned potential PET-MAD relaxed and DFT didn't. The potential was trained on r²SCAN, and has no notion of charge.", "Within one search, any second potential only recalculates the energies, with no atom moved, and its figures aren't given here.", "An element's sites are numbered in the order in which the structure lists them.", "The search follows a limited number of forms and hops, and can miss a lower path.", "Fixed settings of the search for hops, unless a run says otherwise: BFGS relaxes the defect's forms to 0.015 eV/Å or for 150 steps, whichever comes first. Each hop is first relaxed halfway along, in up to 5 of the roomiest ways past the atoms in between. Only hops that may bear on a barrier, and a few more, get a band, by one of those ways. Another way gets one only if its middle lies below that band's top, so a lower way can be missed. A band starts with 5 to 9 images between its ends, and has springs of 1 eV/Å² and the improved tangent. FIRE moves it to 0.3 eV/Å or for 25 steps, and then, with its top image climbing and looser limits for the others, to 0.04 eV/Å or for 80 steps. A band that passes a resting place is split there. A top image that hasn't settled is then moved on its own, by BFGS. A hop is given up if its ends relax to other places, if over 0.12 eV/Å is left on its top image, or if an atom jumps over 2.2 Å between images. In a larger cell BFGS relaxes each form and saddle to 0.01 eV/Å or for 110 steps, with a saddle kept from moving along its unstable mode, or along its band if none is found. It counts as lost there if its fastest atom's distance to one of its 4 nearest neighbours changes by over 0.3 Å. Any band still running 120 minutes into the search is stopped, and so is any relaxation at 180 minutes.", "Fixed settings of the denser bands in PET-MAD: up to 12 hops that still have no saddle, and may decide the easiest path or the barrier that was asked for, get such bands from two starts, and keep the lower. Those have 7 to 35 images between their ends, whatever number the run has set, and springs of 5 eV/Å². FIRE moves them whole for up to 250 steps, and only then do their top images climb, by BFGS. They are given up 220 minutes into the search, and in this potential the search's other two limits on time are 180 minutes longer than usual.", "Fixed settings of DFT's correction of a hop: it takes up to 10 quasi-Newton steps, which start from the potential's force constants and move no atom over 0.2 Å. They end once the next is predicted to change the energy by under 0.02 eV, or 0.06 after the last that is allowed, and that change is added. A saddle whose first forces reach 0.15 eV/Å (rms) is also tested by a step off it, if any step is left.", "The remaining notes are on the crystal's structure and ground state.", "The measured crystal that matches it was made under high pressure, and may be only metastable at normal pressure.", "A real form can lie above another if it is made at high pressure or temperature. DFT can also misrank two forms, as r²SCAN puts rutile above anatase, and hcp Co above bcc.", "The gap in r²SCAN is typically 20 to 30% too narrow, by our tests."], "caution": "Some of these results are doubtful; see the notes after them.", "structure": {"cell": {"a": 8.907, "b": 2.867, "c": 10.314}, "sites": [["Ca", "4c", 0.2421, 0.25, 0.1559], ["Al", "4c", 0.0617, 0.25, 0.3891], ["Al", "4c", 0.0814, 0.25, 0.8973], ["O", "4c", 0.0774, 0.25, 0.5719], ["O", "4c", 0.2968, 0.25, 0.8466], ["O", "4c", 0.3857, 0.25, 0.5196], ["O", "4c", 0.4738, 0.25, 0.2845]], "relaxed_in": "r²SCAN", "starting_structure": "a measured one from the Crystallography Open Database"}, "values": {"barrier_eV": 0.92, "path_crosses_the_crystal": "along b", "hops_calculated_in_DFT": [{"between": "O1 and O1", "length_Å": 2.48, "saddle_above_the_lowest_form_eV": 0.92}, {"between": "O1 and O4", "length_Å": 2.66, "saddle_above_the_lowest_form_eV": 1.34}], "energy_above_the_lowest_form_eV": {"O1": 0.0, "O3": 0.08, "O4": 0.54, "O2": 1.35}, "neighbours_of_the_moving_ion": {"at_the_limiting_saddle": "2 Al at 1.72 Å and 4 O at 2.42 to 2.58 Å", "nearest_other_atom_there": "Al at 2.60 Å", "nearest_Al_there_had_they_not_moved": "1.46 Å", "nearest_Al_when_it_is_on_its_lattice_site": "3 at 1.89 to 1.94 Å"}, "by_the_learned_potential_alone": {"barrier_without_size_correction_eV": null, "energies_along_the_limiting_hop_without_size_correction_eV": [0.0, 0.68, 1.35, 1.79, 1.26, 0.66, 0.07], "limiting_hop_bows_by_Å": 0.0}}, "ground_state": {"method": "r²SCAN", "program": "dft", "energy_above_hull_meV_per_atom": 32, "magnetic_order": "none"}, "notes_on_the_results": {"notes": ["As the potential relaxes it in this supercell, without DFT, the vacancy is lowest at O1. It is 0.07 eV higher at O3, 0.23 eV higher at O4 and 0.36 eV higher at O2.", "The barrier isn't corrected for the strain between the defect and its periodic copies, which is often worth 0.1 eV. The potential's correction, from a cell of 168 atoms (12.4 Å), wasn't applied, since the potential misses r²SCAN's energy for a form or saddle here by over 0.2 eV. With the larger cell's energies, the potential's own barrier would go from 1.79 to 1.00 eV. No elastic band was run there, and its forms and saddles were only relaxed again, so one of them may have turned into another. By a sum over point charges, the charge's interaction with its copies makes the barrier too high by about 0.4 eV divided by the static permittivity, which wasn't calculated.", "On the potential's vacancy and saddle, r²SCAN found forces of 0.96 eV/Å (rms). Relaxing them in r²SCAN moved atoms by up to 0.52 Å. That took 5 steps for the vacancy and 1 step for the saddle.", "Of 22 candidate hops, the potential has a finished band for 9. The search dropped 5 of the 22 beforehand, for lying over about 8 eV halfway or for sliding to another resting place. With no correction for the cell's size, it has the limiting hop's top at 1.79 eV. The lowest hops that this calculation left to the potential are one from O1 to O3, of 2.80 Å in the ac plane, with its top at 2.15 eV; one from O3 to O4, of 2.55 Å in the ac plane, at 2.43 eV; one from O3 to O3, of 2.52 Å, at 2.57 eV. Those with no finished band include one from O4 to O2, of 2.84 Å, whose roughly relaxed middle lies at 3.59 eV.", "Joining hops into one network in all three directions takes 1.43 eV, by a calculation that rests partly on structures which only the potential relaxed.", "The potential's own barrier has no value, since the top of a hop that may decide the barrier changes from 1.79 to 1.00 eV between supercells of 84 and 168 atoms. Taken as they stand, its energies give 1.79 eV in this supercell.", "The remaining notes are on the crystal's structure and ground state.", "The crystal lies 32 meV per atom above another structure of this formula, one from the Materials Project in space group P2_1/m."]}, "run_times": {"this_property": ["The learned potential PET-MAD, relaxations and nudged elastic bands for a vacancy's hops, then single points of the smaller cell in PET-OMat (83 atoms, at least 9 paths, minima and saddles relaxed again with 167 atoms): 5.5 min on 16 vCPUs (AMD EPYC).", "The learned potential PET-MAD, finite-difference Hessian to precondition DFT's steps, 6 runs (83 atoms): 73 s to 2.4 min each on 4 vCPUs (AMD EPYC), summing to 13 min.", "r²SCAN single point, 32 runs (83 atoms, 1 k-point, charged cell): 12 to 23 s each on 4 vCPUs (AMD EPYC), summing to 9.1 min.", "Together these used 2.9 vCPU-hours."]}}